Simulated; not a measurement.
{"formula": "CsScPo2", "space_group": "P6_3/mmc", "property": "refractive index and optical absorption", "method": {"name": "r²SCAN with spin–orbit coupling, by independent particles, with the shift that would give HSE06's gap without the coupling, and without excitons, local fields or phonons", "program": "dft", "known_error": "In our tests it missed 15 measured gaps of compounds of Tl, Pb or Bi by 0.4 eV on average, mostly too low, and eight refractive indices were 4% too high."}, "notes": ["Each transition is smeared by 0.1 eV, which limits how well an onset is placed.", "The remaining notes are on the crystal's structure and ground state.", "Nearly all the compounds of Po from which the hull is built are copies of like elements' compounds, so a missing competing phase is likelier than usual.", "Without spin–orbit coupling, the gap in r²SCAN+rVV10 of a compound of Pb, Bi or Po can be far wider than the real one, as it is in PbTe and Bi₂Te₃.", "With spin–orbit coupling a gap in r²SCAN+rVV10 is usually too narrow, so it needn't be nearer the real one than the gap without."], "values": {"refractive_index_at_long_wavelengths": 3.01, "electronic_permittivity": 9.09, "refractive_index_at_589_nm": 3.06, "refractive_index_at_589_nm_by_polarisation": {"across c": 3.07, "along c": 3.08}, "birefringence_at_long_wavelengths": 0.369, "birefringence_at_589_nm": 0.007, "abbe_number": null, "onset_of_direct_absorption_at_1_per_μm_eV": 1.06, "onset_above_band_gap_eV": 0.5, "onset_of_direct_absorption_at_10_per_μm_eV": 1.53, "direct_absorption_at_589_nm_per_μm": 24, "efficiency_of_an_ideal_solar_cell_0.5_μm_thick_by_direct_absorption_percent": 11.9}, "structure": {"cell": {"a": 4.422, "c": 17.921}, "sites": [["Cs", "2c", "1/3", "2/3", 0.25], ["Sc", "2a", 0, 0, 0], ["Po", "4f", "1/3", "2/3", 0.5924]], "relaxed_in": "r²SCAN+rVV10", "starting_structure": "a guess, made by putting other elements into another crystal's structure, with its cell estimated from like compounds, by learned potentials and a fit to DFT's volumes"}, "ground_state": {"method": "r²SCAN+rVV10", "program": "dft", "energy_above_hull_meV_per_atom": 0, "magnetic_order": "none"}, "notes_on_the_results": {"notes": ["Every transition is moved up by 0.38 eV, which without the coupling would make the least direct gap 1.82 eV, as in HSE06. The coupling narrows r²SCAN's least direct gap by 0.80 eV, to 0.65 eV, which the shift makes 1.02 eV. It narrows r²SCAN's band gap by 0.79 eV, and the same change turns the 1.34 eV in HSE06 into 0.56 eV.", "Some polarisation reaches 1 per μm at 1.04 eV, and at 1.34 eV all of them do, a spread of 0.30 eV. By axis, it is first reached at 1.04 eV across c and 1.34 eV along c.", "Up to 8 eV, the mean ε₂, smoothed by 0.1 eV, has peaks of 6.6 at 2.1 eV, 8.5 at 3.3 eV, 7.4 at 5.3 eV and 5.8 at 6.8 eV.", "Light of 589 nm lies above the direct gap, so the index there is the real part of a complex one, which we haven't tested and which can change fast with the wavelength. The mean index doesn't rise from 656 nm to 486, where it is 3.27 and 2.87, so it has no Abbe number.", "Sunlight (AM1.5G) offers 64.6 mA/cm² above the band gap of 0.56 eV, of which a film 500 nm thick on a mirror, with no reflection at its front, absorbs 45.6 by direct transitions. With only the radiative loss of a perfect absorber with that gap, a film's efficiency would be 11.9%. With so indirect a gap a real film also absorbs with a phonon's help, as silicon does, and could be far more efficient.", "Without the coupling, by the same functional and shift, absorption would reach 1 per μm at 1.82 eV, which is 0.48 eV above its band gap of 1.34 eV; the spread between polarisations would be 0.31 eV; at 589 nm the absorption would be 16 per μm and the index 3.51; a film's efficiency would be 18.1%."]}, "run_times": {"this_property": ["r²SCAN single point, 2 runs (8 atoms): 20 s (50 k-points) and 24 s (243 k-points) on 4 vCPUs (Intel Xeon).", "r²SCAN single point with band energies, 2 runs (8 atoms, 98 k-points): 16 s (bands at 8 k-points) and 30 s (bands at 53 k-points) on 4 vCPUs (Intel Xeon).", "HSE06 single point (8 atoms, 72 k-points): 27 s on 16 vCPUs (Intel Xeon).", "r²SCAN+SOC single point with band energies (8 atoms, 72 k-points, with a search for the band edges over many further k-points): 1.8 min on 16 vCPUs (Intel Xeon).", "r²SCAN+SOC ground state and band symmetries (8 atoms, 72 k-points): 1.7 min on 16 vCPUs (Intel Xeon).", "r²SCAN+SOC single point with independent-particle optics (8 atoms, 128 k-points, 8,192-point k-mesh for the optics, 124 empty bands): 61 min on 32 vCPUs (Intel Xeon).", "r²SCAN single point with independent-particle optics (8 atoms, 128 k-points, 8,192-point k-mesh for the optics, 62 empty bands): 4.5 min on 16 vCPUs (Intel Xeon).", "r²SCAN single point with independent-particle optics (8 atoms, 128 k-points, 62 empty bands, k·p interpolation between the k-points): 12 min on 4 vCPUs (Intel Xeon).", "Together these used 36 vCPU-hours."]}}